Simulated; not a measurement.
{"formula": "Ag(HF2)2", "space_group": "Fddd", "property": "effective masses", "method": {"name": "r²SCAN+rVV10 without spin–orbit coupling or phonons, as the bare bands' conductivity masses, averaged over each edge's carriers at 300 K", "program": "The DFT code and BoltzTraP2 26.3.1"}, "notes": ["A carrier's mass is the harmonic mean over directions.", "The distance to the next band is the least at one k-point, among the states within 0.1 eV of the edge.", "The masses are averaged over magnetic domains.", "The moments are held in their order, which a real crystal may have lost at 300 K. Another order, even of nearly the same energy, can halve or double a heavy mass.", "Values are capped at 50 mₑ. A heavier mass is only rough, and the interpolation's noise can make it far too light.", "The remaining notes are on the crystal's structure and ground state.", "A non-collinear magnetic order, of which none was calculated, may be lower.", "Without a U, the gap in r²SCAN+rVV10 of a compound with moments on an open d shell can be several times too narrow.", "r²SCAN+rVV10 can choose the wrong magnetic order, or give one to a crystal that really has none."], "caution": "Some of these results are doubtful; see the notes after them.", "values": {"electron_mass_mₑ": 11, "electron_masses_by_direction_mₑ": {"along a": 4.7, "along c": 22, "along b": "over 50"}, "electron_density_of_states_mass_mₑ": 15, "effective_density_of_conduction_states_at_300_K_per_cm3": 1.5e+21, "distance_to_the_next_conduction_band_of_its_spin_eV": 0.04, "hole_mass_mₑ": 11, "hole_masses_by_direction_mₑ": {"along a": 6.0, "along c": 17, "along b": 20}, "hole_density_of_states_mass_mₑ": 12, "effective_density_of_valence_states_at_300_K_per_cm3": 1e+21, "distance_to_the_next_valence_band_of_its_spin_eV": 0.01}, "structure": {"origin_choice": 2, "cell": {"a": 5.217, "b": 10.018, "c": 11.518}, "sites": [["Ag", "8a", 0.125, 0.125, 0.125], ["H", "16g", 0.125, 0.125, 0.5026], ["F", "32h", 0.0904, 0.3595, 1.0041]], "relaxed_in": "r²SCAN+rVV10", "starting_structure": "a calculated one, made by putting other elements into a structure from the Materials Project or the Crystallography Open Database and relaxing it with the learned potential PET-OMat"}, "ground_state": {"method": "r²SCAN+rVV10", "program": "dft", "energy_above_hull_meV_per_atom": 51, "magnetic_order": "antiferromagnetic"}, "notes_on_the_results": {"notes": ["Electrons: 4.68 mₑ along a, 21.9 along c and over 340 along b, with a harmonic mean of 11.4. Their density-of-states mass, with all bands and valleys, is 15.1 mₑ. At the edge's own wavevector, the next band of its spin lies 0.12 eV higher. Among the states within 0.1 eV of the edge, that vertical distance falls to about 0.04 eV.", "The gap of these bands, 1.28 eV, is well under HSE06's, 3.13, so their edges may be other states than the real ones, or have other shapes.", "The magnetic cell is twice as large as the crystal's primitive cell. That folds the bands, so the next band can be the same one, brought from another wavevector.", "The remaining notes are on the crystal's structure and ground state.", "In its magnetic order, a distortion strains the crystal by up to 1.7% and shifts atoms by up to 0.06 Å, which is averaged out in the structure that is given."], "on_the_method": {"known_error": "We have no test on magnets or on bands as narrow as its electrons' and holes', whose masses depend strongly on the functional, and whose real carriers often hop as small polarons."}}, "run_times": {"this_property": ["r²SCAN+rVV10 single point with band energies, 4 runs (28 atoms, 140 k-points, spin-polarised): from 33 s (bands at 293 k-points) to 64 s (bands at 320 k-points) on 16 vCPUs, summing to 3.5 min.", "BoltzTraP2, band interpolation and Boltzmann transport (28 atoms, 12 bands, 359 irreducible k-points): 5 s on 4 vCPUs (Intel Xeon).", "Together these used 56 vCPU-minutes."]}}